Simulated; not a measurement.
{"formula": "BeP2O6", "space_group": "C222_1", "property": "lattice thermal conductivity", "of": {"temperature_K": 300}, "method": {"name": "harmonic phonons by finite displacements in r²SCAN", "program": "Our DFT code for the forces and phonopy 4.13 for the interpolation, with our own scripts for the force constants and sums", "known_error": "In our tests of r²SCAN, 11 of 136 crystals with a measured structure had an imaginary mode, and in 7 crystals whose lowest mode was at 20i to 73i cm⁻¹, VASP's lay within 9 cm⁻¹ of it."}, "notes": ["The remaining notes are on the crystal's structure and ground state.", "A real form can lie above another if it is made at high pressure or temperature. DFT can also misrank two forms, as r²SCAN puts rutile above anatase, and hcp Co above bcc.", "The gap in r²SCAN is typically 20 to 30% too narrow, by our tests."], "caution": "Some of these results are doubtful; see the notes after them.", "structure": {"cell": {"a": 10.16, "b": 9.907, "c": 9.063}, "sites": [["Be", "8c", 0.0948, 0.2391, 0.0432], ["P", "4a", 0.9123, 0, 0], ["P", "4b", 0, 0.4446, 0.25], ["P", "8c", 0.2332, 0.3778, 0.7899], ["O", "8c", 0.015, 0.1295, 0.5085], ["O", "8c", 0.0242, 0.3713, 0.1098], ["O", "8c", 0.1173, 0.4559, 0.7112], ["O", "8c", 0.1834, 0.2829, 0.9034], ["O", "8c", 0.1867, 0.0002, 0.3632], ["O", "8c", 0.1856, 0.1795, 0.1706]], "relaxed_in": "r²SCAN", "starting_structure": "a measured one from the Crystallography Open Database"}, "values": {"conductivity_W_per_m_K": null}, "ground_state": {"method": "r²SCAN", "program": "our DFT code", "energy_above_hull_meV_per_atom": 11, "magnetic_order": "none"}, "notes_on_the_results": {"notes": ["No conductivity was calculated, since the Boltzmann equation needs every phonon to be real.", "There are imaginary modes at 3 of the 6 wavevectors that were calculated. The lowest calculated mode is 27i cm⁻¹ at Γ. It has 73% of its kinetic energy on O and 26% on P. O moves furthest. So the crystal would distort at 0 K, unless zero-point motion prevents it. Heat can make such a structure stable, which harmonic phonons can't show.", "The remaining notes are on the crystal's structure and ground state.", "The crystal lies 11 meV per atom above another structure of this formula, a measured one (COD 1007017) in space group P2_1/c."]}, "run_times": {"this_property": ["Our DFT code, r²SCAN single point (36 atoms, 32 k-points): 29 s on 4 vCPUs (AMD EPYC).", "Our DFT code, r²SCAN single point, 246 runs: from 9 s (36 atoms, 32 k-points) to 43 s (72 atoms, 16 k-points) on 16 vCPUs (AMD EPYC), summing to 78 min.", "Our DFT code, r²SCAN DFPT permittivity and Born charges with their ground state (36 atoms, 32 k-points, further k-points of its own for the field's response): 24 s on 16 vCPUs (AMD EPYC).", "phonopy, phonon spectrum and thermal properties from given force constants (36 atoms): 9 s on 4 vCPUs (AMD EPYC).", "phonopy, phonon density of states from given force constants (36 atoms): 4 s on 4 vCPUs (AMD EPYC).", "Together these used 21 vCPU-hours."]}}